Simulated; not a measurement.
{"formula": "SnSe2", "space_group": "Fd-3m", "property": "effective masses", "method": {"name": "r²SCAN+rVV10 without spin–orbit coupling or phonons, as the bare bands' conductivity masses, averaged over each edge's carriers at 300 K", "program": "The DFT code and BoltzTraP2 26.3.1"}, "notes": ["The distance to the next band is the least at one k-point, among the states within 0.1 eV of the edge.", "Coordinates of k are in the reciprocal axes of the conventional cell."], "caution": "Some of these results are doubtful; see the notes after them.", "values": {"electron_mass_mₑ": 0.34, "electron_density_of_states_mass_mₑ": 0.75, "effective_density_of_conduction_states_at_300_K_per_cm3": 1.6e+19, "conduction_bottom_at": "Γ", "distance_to_the_next_conduction_band_eV": 0.0, "hole_mass_mₑ": 0.66, "hole_density_of_states_mass_mₑ": 5.1, "effective_density_of_valence_states_at_300_K_per_cm3": 2.9e+20, "valence_top_at": "near k = (0.6, 0.6, 0)", "distance_to_the_next_valence_band_eV": 0.11}, "measured": ["Measured on SnSe2 (trigonal, P-3m1): electron mass 0.4 m_e.", "Measured on SnSe2 (trigonal, P-3m1): electron mass 2.9 m_e (density-of-states).", "Measured on SnSe2 (P-3m1): electron mass 0.4 m_e (single crystal, effective mass, n-type, uncertainty 0.2)."], "structure": {"origin_choice": 2, "cell": {"a": 10.843}, "sites": [["Sn", "16c", 0, 0, 0], ["Se", "32e", 0.2501, 0.2501, 0.2501]], "relaxed_in": "r²SCAN+rVV10", "starting_structure": "a guess, made by putting other elements into another crystal's structure, and relaxing or resizing it with learned potentials"}, "ground_state": {"method": "r²SCAN+rVV10", "program": "dft", "energy_above_hull_meV_per_atom": 6, "magnetic_order": "none"}, "notes_on_the_results": {"notes": ["Three bands meet at the conduction bottom.", "The gap of these bands, 0.54 eV, is well under HSE06's with spin–orbit coupling, 0.92, so their edges may be other states than the real ones, or have other shapes.", "The remaining notes are on the crystal's structure and ground state.", "The crystal lies 6 meV per atom above another structure of this formula, a measured one (COD 1548807) in space group P-3m1.", "At its size, the gap in r²SCAN+rVV10 is typically 20 to 40% too narrow, by our tests, and can be under half the real one."], "on_the_method": {"known_error": "These bands' gap is far from HSE06's, which our tests don't cover, and a light band's mass can then be off by a factor of two or more."}}, "run_times": {"this_property": ["r²SCAN+rVV10 single point with band energies, 2 runs (12 atoms, 4×4×4 k-mesh): 10 s (bands at 16 k-points) and 10 s (bands at 1 k-point) on 4 vCPUs (AMD EPYC).", "r²SCAN+rVV10 single point with band energies, 5 runs (12 atoms, 4×4×4 k-mesh): from 14 s (bands at 92 k-points) to 23 s (bands at 261 k-points) on 16 vCPUs (AMD EPYC), summing to 94 s.", "BoltzTraP2, band interpolation and Boltzmann transport (12 atoms, 14 bands, 577 irreducible k-points): 15 s on 4 vCPUs (Intel Xeon).", "Together these used 27 vCPU-minutes."]}}